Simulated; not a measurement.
{"formula": "PrPtSb", "space_group": "P6_3mc", "property": "orbital make-up of the electronic states", "method": {"name": "r²SCAN, with Löwdin's projections of the states", "program": "our DFT code", "known_error": "In our tests on 61 crystals, our DFT code and VASP agreed within 0.05 eV on a centre and 1 point on a share nine times in ten, but another choice of orbitals often changes a share by 10 to 60% of itself, and typically moves a centre by 0.1 eV, or by 0.3 for an early metal's d and 0.7 for a metal's p."}, "notes": ["Our DFT code projects the states on free atoms' orbitals, made orthogonal by Löwdin's method, and our own script averages over energy, so counts and shares are approximate.", "A shell's centre is the mean energy of the middle 80% of its filled states, over all its element's atoms, and its marks are the means around their 10% and 90% points. Its count includes its share of the bonds, so a formally empty shell has one too.", "Energies are from the Fermi level, and states are counted down to −12 eV, or −17 for Pr 5d, Sb 5s and Sb 5p. A shell may have gaps between its marks, so its centre is a mean and needn't be a level. Weight in a distant band can pull a mark far out, and the centre too.", "Densities of states are of both spins, and are converged to about 5%, except beside narrow peaks and in dips. Those at the Fermi level are averaged over about 0.1 eV, so beside a steep edge they take in its tail.", "The rest of the states lies in shells that aren't named, such as most elements' outer s, or in no orbital, as between the atoms. Most metals' empty p shells aren't projected on, so their neighbours' counts and shares take in part of that weight.", "The d shell of Pr is wide enough to take in part of the neighbours' states, so its weight in the filled states and at the Fermi level can be too high.", "These states are calculated without spin–orbit coupling, which would split Pt 5d and Sb 5p.", "The remaining notes are on the crystal's structure and ground state.", "A real form can lie above another if it is made at high pressure or temperature. DFT can also misrank two forms, as r²SCAN puts rutile above anatase, and hcp Co above bcc.", "Pr is calculated as trivalent, with its 4f electrons held in the core, so their moment and levels are left out. Its PAW file is pslibrary's, regenerated with an added f projector that was set by agreement with VASP.", "The ground state's values with spin–orbit coupling are our DFT code's without it, plus the changes that VASP finds in r²SCAN, since our DFT code can't add it with our PAW files that hold 4f electrons in the core."], "structure": {"cell": {"a": 4.549, "c": 8.32}, "sites": [["Pr", "2a", 0, 0, 0], ["Pt", "2b", "1/3", "2/3", 0.2167], ["Sb", "2b", "1/3", "2/3", 0.7588]], "relaxed_in": "r²SCAN", "starting_structure": "a calculated one from the Materials Project"}, "values": {"filled_shells": {"Pr 5d": {"electrons_per_atom": 2.1, "centre_eV": -2.93, "lower_mark_eV": null, "upper_mark_eV": -0.8}, "Pt 5d": {"electrons_per_atom": 9.1, "centre_eV": -3.53, "lower_mark_eV": -5.0, "upper_mark_eV": -1.9}, "Sb 5s": {"electrons_per_atom": 1.5, "centre_eV": -10.32, "lower_mark_eV": -10.9, "upper_mark_eV": -6.1}, "Sb 5p": {"electrons_per_atom": 3.6, "centre_eV": -3.5, "lower_mark_eV": -5.8, "upper_mark_eV": -1.1}}, "states_at_the_fermi_level_per_eV_per_atom": 0.26, "mean_states_per_eV_per_atom_in_ranges_from_the_fermi_level": {"−1.5 to 0 eV": 0.54, "−0.3 to 0 eV": 0.16, "0 to 0.3 eV": 0.49, "0 to 1.5 eV": 0.44}, "shares_at_the_fermi_level_percent": {"Pr 5d": 59, "Sb 5p": 13, "Pt 5d": 11, "Sb 5s": 1, "the rest": 15}, "states_at_the_fermi_level_per_eV_per_atom_of_its_element": {"Pr 5d": 0.46, "Pt 5d": 0.087, "Sb 5s": 0.01, "Sb 5p": 0.1}}, "ground_state": {"method": "r²SCAN", "program": "our DFT code", "energy_above_hull_meV_per_atom": 11, "magnetic_order_without_4f_moments": "none"}, "notes_on_the_results": {"notes": ["Part of Pr 5d lies far down, among the s bands, which pull its lower mark down to −7.5 eV, so that isn't given as a value.", "Within 1.5 eV of the Fermi level the density of states, per eV and atom and averaged over about 0.1 eV, is highest (1.34) at −1.15 eV. It stays above half of that from −1.48 to −0.93 eV. Within 1.5 eV of the Fermi level it is lowest (0.11) at −0.30 eV.", "The remaining notes are on the crystal's structure and ground state.", "The crystal lies 11 meV per atom above another structure of this formula, one built by analogy with a form of GdPtSb, in space group F-43m."]}, "run_times": {"this_property": ["Our DFT code, r²SCAN single point with density of states (6 atoms, 405 k-points, 2,312-point k-mesh for the density of states): 67 s on 4 vCPUs (AMD EPYC)."]}}